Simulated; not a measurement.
{"formula": "CuF", "space_group": "F-43m", "property": "relaxed structure and ground state", "method": {"name": "vdW-DF-cx", "program": "VASP 6.6.1", "in_general": "The crystal is relaxed with density functional theory in VASP, a plane-wave PAW code, using vdW-DF-cx, a nonlocal van der Waals functional, with spin. DFT starts from a learned potential's guess (PET-MAD or PET-OMat) where that lies near the starting structure, and from the starting structure too where the guess goes far. A few collinear magnetic orders are tried wherever a moment survives, and the relaxation keeps the starting symmetry unless such an order lowers it. All this is at 0 K, for perfectly ordered crystals, without zero-point energy, spin–orbit coupling or a Hubbard U. VASP gives the energies, forces and stresses, and our own optimiser moves the atoms and the cell, with the stress corrected for the finite cutoff.", "caveats": ["This zinc-blende CuF rests on an early report, and its existence is doubted."]}, "structure": {"cell": {"a": 4.797}, "sites": [["Cu", "4a", 0, 0, 0], ["F", "4c", 0.25, 0.25, 0.25]], "relaxed_in": "vdW-DF-cx", "starting_structure": "a calculated one from the Materials Project", "before_relaxation": {"space_group": "F-43m", "cell": {"a": 4.847}, "sites": [["Cu", "4a", 0, 0, 0], ["F", "4c", 0.25, 0.25, 0.25]]}}, "values": {"volume_Å3_per_atom": 13.8, "density_g_per_cm3": 4.97, "formation_energy_eV_per_atom": -0.742, "band_gap_eV": 0.0, "magnetic_order": "none"}, "notes_on_the_results": {"notes": ["Relaxed CuF: space group F-43m, 2 atoms in the primitive cell, 13.80 Å³ per atom, 4.97 g/cm³", "Neighbours: Cu has 4 F at 2.08 Å [CuF₄ tetrahedron]. F has 4 Cu at 2.08 Å. The shortest Cu–Cu distance is 3.39 Å.", "Formation energy: −0.742 eV per atom, from fcc Cu (space group Fm-3m) and F₂ molecules.", "Magnetism: no moments. Weak ones appear on a coarse mesh of k-points, but not on the finest.", "Band gap (vdW-DF-cx): none, so it is a metal. The density of states at the Fermi level, averaged over about 0.1 eV, is 0.78 per eV per atom."]}, "run_times": {"this_calculation": ["The learned potential PET-MAD, first guess at the structure, which DFT may not use (2 atoms): 13 s on 4 vCPUs (Intel Xeon).", "VASP, vdW-DF-cx single point, 6 runs (light settings): from 8 s (2 atoms, 6×6×6 k-mesh, spin-polarised) to 25 s (4 atoms, 256 k-points, spin-polarised) on 16 vCPUs, summing to 86 s.", "The learned potential PET-OMat, finite-difference Hessian to precondition DFT's relaxation, 3 runs (2 atoms): 10 s each on 4 vCPUs (Intel Xeon), summing to 30 s.", "VASP, vdW-DF-cx relaxation, 3 runs (2 atoms, spin-polarised, 3 steps): from 42 s (12×12×12 k-mesh) to 83 s (16×16×16 k-mesh) on 16 vCPUs, summing to 3.3 min.", "VASP, vdW-DF-cx single point with band energies (2 atoms, 12×12×12 k-mesh, bands at 145 k-points): 19 s on 16 vCPUs (Intel Xeon).", "Together these used 84 vCPU-minutes."]}}